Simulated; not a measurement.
{"formula": "K2Zr(NH2)6", "space_group": "R-3c", "property": "effective masses", "method": {"name": "r²SCAN without spin–orbit coupling or phonons, as the bare bands' conductivity masses, averaged over each edge's carriers at 300 K", "program": "The DFT code and BoltzTraP2 26.3.1", "known_error": "In our tests against HSE06 with spin–orbit coupling, r²SCAN's mean masses were 8% off for the electrons of 12 semiconductors and 13% off for the holes of nine, which were mostly too light."}, "notes": ["A carrier's mass is the harmonic mean over directions.", "The distance to the next band is the least at one k-point, among the states within 0.1 eV of the edge.", "The remaining notes are on the crystal's structure and ground state.", "The gap in r²SCAN is typically 20 to 30% too narrow, by our tests."], "values": {"electron_mass_mₑ": 1.3, "electron_masses_by_direction_mₑ": {"in the ab plane": 1.0, "along c": 3.0}, "electron_density_of_states_mass_mₑ": 1.2, "effective_density_of_conduction_states_at_300_K_per_cm3": 3.2e+19, "conduction_bottom_at": "Γ", "distance_to_the_next_conduction_band_eV": 0.01, "hole_mass_mₑ": 2.1, "hole_masses_by_direction_mₑ": {"in the ab plane": 3.7, "along c": 1.1}, "hole_density_of_states_mass_mₑ": 2.2, "effective_density_of_valence_states_at_300_K_per_cm3": 8.1e+19, "valence_top_at": "Γ", "distance_to_the_next_valence_band_eV": 0.13}, "structure": {"cell": {"a": 6.521, "c": 32.473}, "sites": [["K", "12c", 0, 0, 0.1312], ["Zr", "6a", 0, 0, 0.25], ["N", "36f", 0.0198, 0.4677, 0.377], ["H", "36f", 0.0155, 0.2142, 0.0504], ["H", "36f", 0.0214, 0.4538, 0.6461]], "relaxed_in": "r²SCAN", "starting_structure": "a calculated one from the Materials Project"}, "ground_state": {"method": "r²SCAN", "program": "dft", "energy_above_hull_meV_per_atom": 0, "magnetic_order": "none"}, "run_times": {"this_property": ["r²SCAN single point with band energies, 5 runs (42 atoms, 36 k-points): from 8 s (bands at 28 k-points) to 32 s (bands at 320 k-points) on 16 vCPUs (AMD EPYC), summing to 86 s.", "BoltzTraP2, band interpolation and Boltzmann transport (42 atoms, 9 bands, 239 irreducible k-points): 4 s on 4 vCPUs (AMD EPYC).", "Together these used 23 vCPU-minutes."]}}